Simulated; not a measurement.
{"formula": "SrCaNp2O8", "space_group": "P2/c", "property": "relaxed structure and formation energy", "method": {"name": "r²SCAN", "program": "dft", "known_error": "On compounds of Pa to Cm in our tests, with or without rVV10, it missed over 50 measured formation enthalpies by 0.07 to 0.08 eV per atom and 147 volumes by 2.2% on average."}, "notes": ["A learned potential took the relaxation's first steps, and DFT finished it. No distortion of lower symmetry was looked for, except any that an order of spins or orbitals brings, so the crystal may be unstable against one.", "The values with spin–orbit coupling rest on a further run, with no atom moved and the spins started along c. All the others leave it out. With Pa to Cm we haven't tested the coupling's effect on the formation energy against measurement, and it can differ much between functionals and between programs.", "The hull is built from a list of measured and predicted phases of these elements, in the same method. Most of those were relaxed by a learned potential and then loosely by DFT, which in a few left the potential's cell as it was.", "In our tests the cohesive energies of Th to Cm missed by up to 1 eV per atom.", "A label such as O1 counts that element's sites, in the structure's order.", "The formation energy is relative to fcc Sr (ferromagnetic in r²SCAN, unlike the real metal; the moments lower that metal by about 8 meV per Sr atom), fcc Ca, α-Np and O₂ molecules.", "Our list of phases has no other structure of this formula, so none was compared.", "A partly filled 5f shell has several states in r²SCAN, and a calculation can end in one that is up to 0.1 eV per atom above the lowest, with another gap and another ranking of the magnetic orders. An order of the 5f electrons can distort a crystal far more here than it really does: in our tests it strained a cubic one by 3.5%.", "The moments on neptunium are the spins alone, without the orbital moment, which opposes the spin and is usually as large or larger. The real moments on neptunium, and their order, may be quite different, or they may vanish.", "Neptunium has no stable isotope, so this crystal is radioactive.", "With spin–orbit coupling a gap in r²SCAN is usually too narrow, so it needn't be nearer the real one than the gap without.", "r²SCAN can choose the wrong magnetic order, or give one to a crystal that really has none."], "caution": "Some of these results are doubtful; see the notes after them.", "values": {"formation_energy_eV_per_atom": -3.222, "energy_above_hull_meV_per_atom": 42, "cohesive_energy_eV_per_atom": 6.17, "band_gap_eV": 1.17, "gap_is_direct": true, "least_direct_gap_eV": 1.17, "density_g_per_cm3": 7.55, "volume_Å3_per_atom": 13.37, "magnetic_order": "antiferromagnetic", "kind_of_order_is_decided_in_this_method": false, "net_moment_μB_per_formula_unit": 0.0, "formation_energy_with_spin_orbit_eV_per_atom": -3.258, "band_gap_with_spin_orbit_eV": 0.98, "dimensions_of_bonding": 3, "is_polar": false, "nearest_neighbours_Å": {"Np–O": 1.95, "Ca–O": 2.39, "Sr–O": 2.52}, "neighbours": {"Sr": "8 O at 2.52 to 2.58 Å", "Ca": "8 O at 2.39 to 2.52 Å [CaO₈ cube]", "Np": "8 O (4 at 1.95 to 2.08 and 4 at 2.46 to 2.48 Å)", "O1": "1 Np at 1.96 Å and 3 Sr (1 at 2.52, 1 at 2.55 and 1 at 2.56 Å)", "O2": "3 Np (1 at 2.07, 1 at 2.46 and 1 at 2.48 Å) and 1 Sr at 2.58 Å", "O3": "3 Np (1 at 2.08, 1 at 2.46 and 1 at 2.48 Å) and 1 Ca at 2.39 Å", "O4": "1 Np at 1.95 Å and 3 Ca (1 at 2.44, 1 at 2.45 and 1 at 2.52 Å)"}, "shortest_distances_of_other_pairs_Å": {"Ca–Np": 3.58, "Sr–Np": 3.74, "Sr–Sr": 3.83, "Ca–Ca": 3.83, "Np–Np": 3.83}, "lowest_mixture_of_other_formulas": [{"formula": "CaNpO4", "space_group": "P2_1/c", "share_of_atoms": 0.5, "formation_energy_eV_per_atom": -3.252, "structure_is_from": "Alexandria"}, {"formula": "SrNpO4", "space_group": "Pbcm", "share_of_atoms": 0.5, "formation_energy_eV_per_atom": -3.276, "structure_is_by_analogy": true}], "energy_above_that_mixture_meV_per_atom": 42}, "structure": {"cell": {"a": 12.199, "b": 3.829, "c": 7.031, "beta": 102.33}, "sites": [["Sr", "2e", 0, 0.2219, 0.25], ["Ca", "2f", 0.5, 0.7257, 0.25], ["Np", "4g", 0.2576, 0.2506, 0.0048], ["O", "4g", 0.0939, 0.2824, 0.9588], ["O", "4g", 0.2161, 0.1853, 0.3306], ["O", "4g", 0.3002, 0.3124, 0.6805], ["O", "4g", 0.4205, 0.2229, 0.0516]], "relaxed_in": "r²SCAN", "before_relaxation": {"source": "a calculated one, made by putting other elements into a structure from the Materials Project or the Crystallography Open Database and relaxing it with the learned potential PET-OMat", "space_group": "R-3m", "cell": {"a": 3.927, "c": 36.087}, "sites": [["Sr", "3a", 0, 0, 0], ["Ca", "3b", 0, 0, 0.5], ["Np", "6c", 0, 0, 0.2474], ["O", "6c", 0, 0, 0.0728], ["O", "6c", 0, 0, 0.1931], ["O", "6c", 0, 0, 0.3021], ["O", "6c", 0, 0, 0.4329]]}}, "notes_on_the_results": {"notes": ["The crystal's relaxation began in space group R-3m with 12 atoms in the primitive cell, and didn't keep that symmetry.", "Through its 8 O, Sr shares edges with 6 Sr and 6 Np. Through its 8 O, Ca shares edges with 6 Ca and 6 Np. Through its 8 O, Np shares edges with 3 Sr, 3 Ca and 6 Np.", "The magnetic order is undecided, since the lowest states are too close to rank with confidence.", "The band gap is direct, at a point near k = (0.44, 0.33, 0). The conduction bands are as low at a point near k = (0, 0.4, 0), to within 0.01 eV. r²SCAN puts the filled 5f levels of neptunium too high and the empty ones too low, so the real gap may be much wider than r²SCAN's, as it was by 1.5 to 2 eV in our tests of three dioxides. Here k is in the reciprocal axes of the conventional cell."]}, "run_times": {"relaxation_and_ground_state": ["r²SCAN single point, 7 runs: from 10 s (12 atoms, 128 k-points, light settings) to 71 s (12 atoms, 338 k-points, spin-polarised) on 4 vCPUs (AMD EPYC), summing to 3.8 min.", "r²SCAN single point, 24 runs (spin-polarised): from 16 s (12 atoms, 128 k-points, light settings) to 5.1 min (48 atoms, 128 k-points) on 16 vCPUs, summing to 38 min.", "r²SCAN relaxation, 6 runs (spin-polarised): from 30 s (24 atoms, 60 k-points, 2 steps) to 4.5 min (48 atoms, 36 k-points, 11 steps) on 16 vCPUs, summing to 12 min.", "r²SCAN single point with band energies, 4 runs (24 atoms, spin-polarised): from 39 s (18 k-points, bands at 14 k-points) to 1.7 min (120 k-points, bands at 94 k-points) on 16 vCPUs (AMD EPYC), summing to 5.6 min.", "r²SCAN+SOC single point with band energies, 2 runs (24 atoms, 18 k-points): 3.6 min (bands at 14 k-points) and 37 min (with a search for the band edges over many further k-points) on 16 vCPUs.", "Together these used 26 vCPU-hours."]}}